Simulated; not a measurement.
{"formula": "LaPt2Si2", "space_group": "P2_1/c", "property": "plasma frequency and Fermi velocity", "method": {"name": "r²SCAN", "program": "The DFT code and BoltzTraP2 26.3.1", "known_error": "In our tests on 28 metals, its plasma frequencies missed the measured ones by 13% in the median and were mostly too high, most of all in the magnets Fe and FeSn, at 1.7 and 2.6 times the measured."}, "notes": ["BoltzTraP2 interpolated the bands from 3168 irreducible k-points. The sums over the Fermi surface are at 300 K, without spin–orbit coupling. The plasma frequency is Drude's, unscreened. All electrons are taken to have one mean free path λ, which isn't calculated. Correlations that make electrons heavier are left out."], "values": {"plasma_frequency_eV": 3.54, "rms_fermi_velocity_1e5_m_per_s": 4.9, "resistivity_times_mean_free_path_1e-16_ohm_m2": 20.0, "lowest_plasma_frequency_eV": 1.75, "highest_plasma_frequency_eV": 4.86, "resistivity_times_mean_free_path_along_best_axis_1e-16_ohm_m2": 11.0, "resistivity_times_mean_free_path_along_worst_axis_1e-16_ohm_m2": 74.6}, "structure": {"cell": {"a": 9.759, "b": 4.342, "c": 8.669, "beta": 90.54}, "sites": [["La", "4e", 0.2434, 0.2436, 0.1266], ["Pt", "4e", 0.1202, 0.7414, 0.3769], ["Pt", "4e", 0.4996, 0.7002, 0.1357], ["Si", "4e", -0.0001, 0.2396, 0.3742], ["Si", "4e", 0.377, 0.7157, 0.3839]], "relaxed_in": "r²SCAN", "starting_structure": "a calculated one from the Open Quantum Materials Database"}, "ground_state": {"method": "r²SCAN", "program": "dft", "energy_above_hull_meV_per_atom": 0, "magnetic_order": "none"}, "notes_on_the_results": {"notes": ["The plasma frequency is 4.86 eV along b, 3.29 at 2° from c and 1.75 at 2° from the normal to the bc plane, with a root mean square of 3.54. On their own k-mesh, these sums have 0.37 states per eV and atom at the Fermi level.", "The resistivity times λ is 11.0 × 10⁻¹⁶ Ω m² along b, 22.0 at 2° from c and 74.6 at 2° from the normal to the bc plane, with a harmonic mean of 20.0."]}, "run_times": {"this_property": ["r²SCAN single point with band energies, 13 runs (20 atoms, 126 k-points): from 25 s (bands at 59 k-points) to 88 s (bands at 792 k-points) on 16 vCPUs, summing to 13 min.", "BoltzTraP2, band interpolation and Boltzmann transport, 4 runs (20 atoms, 10 bands): from 4 s (59 irreducible k-points) to 10 s (1,150 irreducible k-points) on 4 vCPUs (AMD EPYC), summing to 24 s.", "BoltzTraP2, band interpolation and Boltzmann transport (20 atoms, 10 bands, 3,168 irreducible k-points): 26 s on 32 vCPUs (Intel Xeon).", "Together these used 3.8 vCPU-hours."]}}